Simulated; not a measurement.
{"formula": "CsNaCdCl4", "space_group": "P2_1/m", "property": "band gap", "method": {"name": "HSE06, without phonons or spin–orbit coupling, but for the values that name the coupling", "program": "dft"}, "notes": ["Coordinates of k are in the reciprocal axes of the conventional cell."], "structure": {"cell": {"a": 6.704, "b": 7.137, "c": 9.277, "beta": 106.8}, "sites": [["Cs", "2e", 0.233, 0.25, 0.0525], ["Na", "2e", 0.163, 0.25, 0.5203], ["Cd", "2e", 0.7578, 0.25, 0.6701], ["Cl", "2e", 0.5045, 0.25, 0.423], ["Cl", "2e", 0.6477, 0.25, 0.8994], ["Cl", "4f", 0.0299, -0.0013, 0.7062]], "relaxed_in": "r²SCAN+rVV10", "starting_structure": "a calculated one from the Alexandria database"}, "values": {"band_gap_eV": 5.26, "gap_type": "direct", "valence_top_at": "Γ", "conduction_bottom_at": "Γ", "least_direct_gap_eV": 5.26, "band_gap_with_spin_orbit_eV": 5.25}, "ground_state": {"method": "r²SCAN+rVV10", "program": "dft", "energy_above_hull_meV_per_atom": 93, "band_gap_eV": 4.42, "magnetic_order": "none"}, "notes_on_the_results": {"notes": ["The valence bands are as high at the zone-boundary point k = (0.5, 0, −0.5), to within 0.01 eV.", "The gap with spin–orbit coupling is HSE06's, less the 0.01 eV that the coupling takes from the gap in r²SCAN on this structure."], "on_the_method": {"known_error": "In our tests on ten ionic halides to which it gave 4 to 6 eV, HSE06 was 1.1 to 2.6 eV narrower than the measured band gap."}}, "run_times": {"this_property": ["HSE06 single point with band energies (14 atoms, 18 k-points, bands at 6 k-points): 13 s on 16 vCPUs (AMD EPYC).", "r²SCAN single point, 2 runs (14 atoms): 12 s (24 k-points) and 25 s (90 k-points) on 4 vCPUs (Intel Xeon).", "r²SCAN single point with band energies (14 atoms, 24 k-points, bands at 85 k-points): 22 s on 16 vCPUs (Intel Xeon).", "r²SCAN single point with band energies (14 atoms, 24 k-points, bands at 21 k-points): 18 s on 4 vCPUs (Intel Xeon).", "r²SCAN+SOC single point with band energies (14 atoms, 24 k-points, with a search for the band edges over many further k-points): 22 s on 16 vCPUs (Intel Xeon).", "Together these used 19 vCPU-minutes.", "Of these, the runs added for a study of the band edges with spin–orbit coupling (methods run: r²SCAN, r²SCAN+SOC) used 15 vCPU-minutes.", "A calculation may also rest on runs that weren't added for it."]}}